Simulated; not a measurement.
{"material": "Rh₃Te₂ on Si(111)", "family": "metallic compounds on silicon and germanium", "design": {"semiconductor": "Si", "face": "(111)", "contact": "Rh3Te2"}, "name": "Rh₃Te₂ on Si(111)", "semiconductor": "Si", "semiconductor_face": "(111)", "contact": "Rh3Te2", "contact_structure": "relaxed from COD 2310516", "contact_space_group": "Cmcm", "spin": "none, so any magnetic order is left out", "terminating_element": null, "segregated_element": null, "method": "Periodic cells of alternating semiconductor and contact, each with two interfaces and its own orientation of the contact, which takes the strain. The learned potential PET-MAD chose each cell's endings and arrangement. Our DFT code then relaxed all but the semiconductor's middle in r²SCAN (PAW, 480 eV). A barrier joins r²SCAN's Fermi level to the bulk's HSE06 band edges through the electrostatic potential in that middle, with spin–orbit coupling in the valence edge. It and the interface energy are means of the cell's two interfaces. The interface energy is against the bulk semiconductor and the strained contact, whose strain energy is the learned potential's, at the chemical potentials given, which are in the middle of any range that is left free, and against the pure element for any added atoms. That with no reservoir has each cell at the potentials that favour it least, of those that the two crystals allow. A relaxation has settled once its forces are under 0.12 eV/Å and the next step promises under 0.03 eV, or once they are under 0.35 eV/Å and two steps have gained under 0.03 eV.", "check_against_measurements": {"summary": "This method failed its comparison with measurements on such contacts. Against published barriers of 12 compound contacts on Si and Ge, half of them sputtered nitrides and most with one reading, it was 0.30 eV off (root mean square). The difference between two contacts was 0.36 eV off, which is worse than the 0.26 eV of predicting none, and had the right sign in only 7 of 18 pairs that differ by 0.2 eV or more. Three of the nitrides, including the worst miss, had an amorphous layer at the interface, which the calculation lacks, but it fails without them too. SiGe and interface energies are unchecked. So these values are this method's, and aren't known to be a real contact's.", "properties": {}}, "notes": ["every interface is clean and at 0 K; the search lets the outer 3 to 4 Å of each crystal mix, which for a reactive metal can take up most or all of the contact, as that may be only 11 Å thick", "the search is short and can miss the lowest arrangement, and the barriers have no image lowering or band bending", "the k-mesh is shifted to leave out the zone's centre, so states at a band's very edge aren't sampled; a negative barrier means that the Fermi level lies in the band, and its size is rough", "VASP supplied the band edges' small steps from the k-mesh to the true extrema, and the spin–orbit shift"], "caution": "Some of these results are doubtful; see the notes after them.", "electron_barrier_eV": 0.6, "hole_barrier_eV": 0.52, "hse06_band_gap_eV": 1.12, "interface_energy_J_per_m2": -1.13, "interface_energy_with_no_reservoir_J_per_m2": -0.81, "values_are": "means over the cells", "cells_without_a_result": 0, "barrier_standard_error_eV": 0.16, "barrier_standard_error_is": "from the difference between a cell's two interfaces", "chemical_potentials_against_the_elements_eV": {"Si": 0.0, "Rh": -0.23, "Te": -0.35}, "cells": [{"contact_face": "(110)", "contact_strains_percent": [1.9, -0.8], "area_angstrom2": 51.3, "formula": "Rh28Si63Te13", "electron_barrier_eV": 0.73, "hole_barrier_eV": 0.39, "interface_energy_J_per_m2": -1.2, "rough_electron_barriers_at_the_semiconductors_upper_and_lower_faces_from_the_field_in_its_middle_eV": [0.5, 0.95], "depth_of_the_deepest_atom_whose_bonding_differs_from_the_bulks_angstrom": 3.9, "k_mesh": [4, 4, 1], "largest_force_eV_per_angstrom": 0.109, "relaxation_settled": true, "thickest_mixed_layer_angstrom": 3.4, "contact_atoms": 41, "contact_atoms_over_3.6_angstrom_from_the_semiconductors": 21, "structure_from_the_learned_potential": {"lattice_angstrom": [[0.0, 6.662, 0.0], [-7.693, 0.0, 0.0], [-2.07, 1.286, 38.409]], "species": ["Te", "Te", "Te", "Si", "Rh", "Rh", "Rh", "Si", "Si", "Rh", "Si", "Si", "Rh", "Si", "Rh", "Rh", "Rh", "Si", "Si", "Si", "Si", "Si", "Si", "Si", "Si", "Si", "Si", "Si", "Si", "Si", "Si", "Si", "Si", "Si", "Si", "Si", "Si", "Si", "Si", "Si", "Si", "Si", "Si", "Si", "Si", "Si", "Si", "Si", "Si", "Si", "Si", "Si", "Si", "Si", "Si", "Si", "Si", "Si", "Si", "Si", "Si", "Si", "Si", "Si", "Si", "Si", "Rh", "Si", "Si", "Rh", "Si", "Si", "Rh", "Si", "Rh", "Si", "Rh", "Rh", "Si", "Si", "Rh", "Te", "Rh", "Te", "Te", "Te", "Te", "Rh", "Rh", "Rh", "Rh", "Rh", "Rh", "Te", "Te", "Te", "Te", "Rh", "Rh", "Rh", "Rh", "Rh", "Rh", "Te"], "cartesian_positions_angstrom": [[-1.74, 4.882, -15.317], [-5.621, 4.838, -15.227], [-7.737, 1.284, -14.59], [-3.686, 0.722, -13.239], [-4.766, 2.822, -13.137], [-1.616, 6.11, -12.902], [-5.373, 5.649, -12.65], [-3.307, 4.586, -12.317], [-7.567, 4.495, -12.234], [-7.589, 2.208, -12.306], [-5.681, 1.132, -11.555], [-3.759, 2.572, -10.902], [-3.451, 0.103, -10.834], [-1.444, 1.341, -10.87], [-1.725, 3.735, -10.742], [-7.447, 6.346, -10.706], [-5.917, 3.458, -10.562], [-5.323, 5.588, -10.122], [-1.943, 3.374, -8.366], [-7.679, 6.649, -8.345], [-3.826, 6.655, -8.33], [-5.795, 3.314, -8.25], [-1.896, 1.145, -7.496], [-0.03, 4.444, -7.458], [-5.768, 1.086, -7.46], [-3.858, 4.433, -7.444], [-5.77, 1.11, -5.104], [0.0, 4.442, -5.104], [-1.923, 1.11, -5.104], [-3.846, 4.442, -5.104], [-3.846, 2.221, -4.318], [-5.77, 5.552, -4.318], [0.0, 2.221, -4.318], [-1.923, 5.552, -4.318], [-3.846, 2.221, -1.963], [-5.77, 5.552, -1.963], [0.0, 2.221, -1.963], [-1.923, 5.552, -1.963], [-1.923, 3.331, -1.178], [-3.846, 6.662, -1.178], [-5.77, 3.331, -1.178], [0.0, 6.662, -1.178], [-1.923, 3.331, 1.178], [-3.846, 6.662, 1.178], [-5.77, 3.331, 1.178], [0.0, 6.662, 1.178], [0.0, 4.442, 1.963], [-1.923, 1.11, 1.963], [-3.846, 4.442, 1.963], [-5.77, 1.11, 1.963], [0.0, 4.442, 4.318], [-1.923, 1.11, 4.318], [-3.846, 4.442, 4.318], [-5.77, 1.11, 4.318], [-5.77, 5.552, 5.104], [0.0, 2.221, 5.104], [-1.923, 5.552, 5.104], [-3.846, 2.221, 5.104], [-7.658, 2.207, 7.45], [-1.904, 5.593, 7.45], [-3.91, 2.251, 7.478], [-5.718, 5.581, 7.502], [-1.916, 3.322, 8.014], [-7.663, 6.637, 8.258], [-3.798, 0.047, 8.377], [-5.862, 3.416, 8.38], [-4.607, 2.295, 10.13], [-2.111, 2.798, 10.228], [-0.181, 6.074, 10.557], [-6.019, 4.608, 10.656], [-3.198, 0.393, 10.675], [-6.907, 2.57, 11.271], [-1.111, 1.277, 11.648], [-3.753, 3.787, 11.707], [-1.09, 4.152, 11.866], [-4.89, 1.348, 12.286], [-3.92, 5.863, 12.594], [-6.691, 6.535, 12.734], [-5.965, 4.412, 13.045], [-1.966, 2.615, 13.532], [-7.244, 2.633, 13.758], [-1.541, 6.184, 13.706], [-4.279, 2.948, 13.902], [-5.81, 0.774, 15.167], [-7.641, 4.061, 16.208], [-3.879, 4.128, 16.268], [-1.905, 0.923, 16.806], [-7.192, 6.543, 17.308], [-4.296, 6.544, 17.315], [-1.899, 5.034, 17.674], [-5.768, 4.132, 18.042], [-3.383, 2.553, 18.36], [-0.45, 2.561, 18.348], [-5.769, 1.578, 18.781], [-3.827, 5.2, 19.64], [-7.689, 5.152, 19.67], [-1.89, 2.03, 20.494], [-7.209, 1.036, 20.959], [-4.272, 1.019, 20.906], [-1.895, 6.137, 21.338], [-5.776, 5.283, 21.633], [-3.406, 3.736, 21.923], [-0.456, 3.702, 22.089], [-5.764, 2.703, 22.456]]}, "structure_relaxed_in_r2scan": {"lattice_angstrom": [[0.0, 6.662, 0.0], [-7.693, 0.0, 0.0], [-2.18, 1.234, 38.355]], "species": ["Te", "Te", "Te", "Si", "Rh", "Rh", "Rh", "Si", "Si", "Rh", "Si", "Si", "Rh", "Si", "Rh", "Rh", "Rh", "Si", "Si", "Si", "Si", "Si", "Si", "Si", "Si", "Si", "Si", "Si", "Si", "Si", "Si", "Si", "Si", "Si", "Si", "Si", "Si", "Si", "Si", "Si", "Si", "Si", "Si", "Si", "Si", "Si", "Si", "Si", "Si", "Si", "Si", "Si", "Si", "Si", "Si", "Si", "Si", "Si", "Si", "Si", "Si", "Si", "Si", "Si", "Si", "Si", "Rh", "Si", "Si", "Rh", "Si", "Si", "Rh", "Si", "Rh", "Si", "Rh", "Rh", "Si", "Si", "Rh", "Te", "Rh", "Te", "Te", "Te", "Te", "Rh", "Rh", "Rh", "Rh", "Rh", "Rh", "Te", "Te", "Te", "Te", "Rh", "Rh", "Rh", "Rh", "Rh", "Rh", "Te"], "cartesian_positions_angstrom": [[-1.643, 4.868, -15.298], [-5.557, 4.823, -15.223], [-7.585, 1.282, -14.577], [-3.639, 0.761, -13.232], [-4.728, 2.81, -13.11], [-1.685, 6.005, -12.866], [-5.364, 5.684, -12.691], [-3.348, 4.565, -12.224], [-7.541, 4.494, -12.209], [-7.568, 2.202, -12.293], [-5.678, 1.138, -11.499], [-3.774, 2.568, -10.823], [-3.481, 0.124, -10.85], [-1.452, 1.326, -10.864], [-1.693, 3.692, -10.715], [-7.424, 6.354, -10.728], [-5.938, 3.437, -10.52], [-5.308, 5.557, -10.095], [-1.969, 3.366, -8.349], [-7.686, 6.652, -8.353], [-3.849, 6.663, -8.319], [-5.804, 3.327, -8.202], [-1.906, 1.13, -7.509], [-0.045, 4.451, -7.473], [-5.787, 1.092, -7.463], [-3.874, 4.426, -7.439], [-5.77, 1.11, -5.104], [0.0, 4.442, -5.104], [-1.923, 1.11, -5.104], [-3.846, 4.442, -5.104], [-3.846, 2.221, -4.318], [-5.77, 5.552, -4.318], [0.0, 2.221, -4.318], [-1.923, 5.552, -4.318], [-3.846, 2.221, -1.963], [-5.77, 5.552, -1.963], [0.0, 2.221, -1.963], [-1.923, 5.552, -1.963], [-1.923, 3.331, -1.178], [-3.846, 6.662, -1.178], [-5.77, 3.331, -1.178], [0.0, 6.662, -1.178], [-1.923, 3.331, 1.178], [-3.846, 6.662, 1.178], [-5.77, 3.331, 1.178], [0.0, 6.662, 1.178], [0.0, 4.442, 1.963], [-1.923, 1.11, 1.963], [-3.846, 4.442, 1.963], [-5.77, 1.11, 1.963], [0.0, 4.442, 4.318], [-1.923, 1.11, 4.318], [-3.846, 4.442, 4.318], [-5.77, 1.11, 4.318], [-5.77, 5.552, 5.104], [0.0, 2.221, 5.104], [-1.923, 5.552, 5.104], [-3.846, 2.221, 5.104], [-7.643, 2.201, 7.46], [-1.85, 5.571, 7.444], [-3.9, 2.232, 7.467], [-5.685, 5.583, 7.497], [-1.91, 3.304, 8.044], [-7.614, 6.638, 8.287], [-3.737, 0.007, 8.332], [-5.836, 3.412, 8.366], [-4.68, 2.312, 10.156], [-2.133, 2.851, 10.265], [-0.195, 6.119, 10.596], [-6.085, 4.631, 10.678], [-3.228, 0.437, 10.626], [-6.981, 2.591, 11.303], [-1.173, 1.273, 11.669], [-3.817, 3.85, 11.646], [-1.099, 4.188, 11.906], [-4.883, 1.389, 12.316], [-3.859, 5.908, 12.564], [-6.646, 6.568, 12.799], [-5.964, 4.438, 13.054], [-1.975, 2.656, 13.578], [-7.264, 2.7, 13.83], [-1.503, 6.229, 13.74], [-4.278, 3.011, 13.902], [-5.843, 0.831, 15.218], [-7.65, 4.12, 16.251], [-3.897, 4.195, 16.283], [-1.925, 0.975, 16.847], [-7.233, 6.576, 17.347], [-4.297, 6.57, 17.334], [-1.921, 5.06, 17.699], [-5.775, 4.075, 18.044], [-3.391, 2.584, 18.382], [-0.447, 2.59, 18.38], [-5.77, 1.565, 18.806], [-3.856, 5.161, 19.63], [-7.677, 5.143, 19.664], [-1.907, 2.007, 20.467], [-7.229, 0.998, 20.934], [-4.272, 0.988, 20.91], [-1.911, 6.135, 21.291], [-5.793, 5.22, 21.663], [-3.411, 3.682, 21.913], [-0.451, 3.65, 22.024], [-5.761, 2.628, 22.419]]}}, {"contact_face": "(110)", "contact_strains_percent": [1.9, -0.8], "area_angstrom2": 51.3, "formula": "Rh27Si61Te12", "electron_barrier_eV": 0.48, "hole_barrier_eV": 0.64, "interface_energy_J_per_m2": -1.06, "rough_electron_barriers_at_the_semiconductors_upper_and_lower_faces_from_the_field_in_its_middle_eV": [0.7, 0.25], "depth_of_the_deepest_atom_whose_bonding_differs_from_the_bulks_angstrom": 4.0, "k_mesh": [4, 4, 1], "largest_force_eV_per_angstrom": 0.094, "relaxation_settled": true, "thickest_mixed_layer_angstrom": 3.0, "contact_atoms": 39, "contact_atoms_over_3.6_angstrom_from_the_semiconductors": 19, "structure_from_the_learned_potential": {"lattice_angstrom": [[0.0, 6.662, 0.0], [-7.693, 0.0, 0.0], [0.493, -1.946, 36.638]], "species": ["Te", "Te", "Te", "Rh", "Rh", "Rh", "Rh", "Si", "Si", "Si", "Si", "Si", "Rh", "Rh", "Rh", "Si", "Si", "Si", "Si", "Si", "Si", "Si", "Si", "Si", "Si", "Si", "Si", "Si", "Si", "Si", "Si", "Si", "Si", "Si", "Si", "Si", "Si", "Si", "Si", "Si", "Si", "Si", "Si", "Si", "Si", "Si", "Si", "Si", "Si", "Si", "Si", "Si", "Si", "Si", "Si", "Si", "Si", "Si", "Si", "Si", "Si", "Si", "Si", "Rh", "Rh", "Rh", "Si", "Si", "Si", "Rh", "Si", "Si", "Rh", "Rh", "Si", "Si", "Si", "Rh", "Rh", "Te", "Te", "Te", "Te", "Rh", "Rh", "Rh", "Rh", "Rh", "Rh", "Te", "Te", "Te", "Te", "Rh", "Rh", "Rh", "Rh", "Rh", "Rh", "Te"], "cartesian_positions_angstrom": [[-5.837, 6.138, -14.243], [-2.12, 6.136, -14.186], [-4.107, 2.604, -13.132], [-7.635, 3.293, -12.131], [-5.053, 4.933, -12.044], [-5.828, 1.018, -11.73], [-1.828, 5.683, -11.639], [-0.51, 1.088, -11.42], [-7.205, 5.458, -11.214], [-2.004, 3.22, -11.087], [-3.885, 6.627, -10.735], [-5.741, 3.103, -10.658], [-3.633, 4.284, -9.792], [-2.059, 1.184, -9.706], [-5.912, 6.009, -9.348], [-0.18, 0.16, -8.406], [-1.852, 3.377, -8.376], [-5.713, 3.393, -8.315], [-3.831, 0.047, -8.19], [-7.659, 4.562, -7.58], [-5.849, 1.166, -7.505], [-3.769, 4.465, -7.411], [-1.966, 1.258, -7.361], [-5.77, 1.11, -5.104], [0.0, 4.442, -5.104], [-1.923, 1.11, -5.104], [-3.846, 4.442, -5.104], [-3.846, 2.221, -4.318], [-5.77, 5.552, -4.318], [0.0, 2.221, -4.318], [-1.923, 5.552, -4.318], [-3.846, 2.221, -1.963], [-5.77, 5.552, -1.963], [0.0, 2.221, -1.963], [-1.923, 5.552, -1.963], [-1.923, 3.331, -1.178], [-3.846, 6.662, -1.178], [-5.77, 3.331, -1.178], [0.0, 6.662, -1.178], [-1.923, 3.331, 1.178], [-3.846, 6.662, 1.178], [-5.77, 3.331, 1.178], [0.0, 6.662, 1.178], [0.0, 4.442, 1.963], [-1.923, 1.11, 1.963], [-3.846, 4.442, 1.963], [-5.77, 1.11, 1.963], [0.0, 4.442, 4.318], [-1.923, 1.11, 4.318], [-3.846, 4.442, 4.318], [-5.77, 1.11, 4.318], [-5.77, 5.552, 5.104], [0.0, 2.221, 5.104], [-1.923, 5.552, 5.104], [-3.846, 2.221, 5.104], [-7.645, 2.217, 7.422], [-5.753, 5.535, 7.444], [-1.883, 5.591, 7.453], [-3.776, 2.235, 7.625], [-3.848, 6.601, 8.274], [-7.647, 0.026, 8.236], [-1.779, 3.398, 8.279], [-5.805, 3.324, 8.34], [-5.01, 1.505, 9.881], [-3.59, 5.649, 10.428], [-7.392, 3.01, 10.435], [-7.442, 0.573, 10.529], [-1.752, 4.231, 10.556], [-5.434, 4.313, 10.745], [-3.545, 3.166, 11.776], [-3.558, 0.833, 11.793], [-1.378, 2.142, 12.043], [-1.336, 6.394, 12.095], [-5.88, 6.419, 12.088], [-5.786, 2.135, 12.144], [-7.48, 4.582, 12.422], [-3.542, 5.258, 12.951], [-5.533, 3.999, 13.593], [-1.639, 3.913, 13.696], [-7.382, 2.518, 14.813], [-1.582, 6.098, 15.512], [-5.444, 6.097, 15.508], [-3.505, 2.702, 16.117], [-1.146, 3.725, 16.7], [-5.879, 3.717, 16.654], [-3.515, 5.253, 17.11], [-7.356, 6.175, 17.3], [-4.972, 1.032, 17.763], [-2.053, 1.027, 17.778], [-7.366, 2.042, 18.174], [-5.47, 5.182, 18.974], [-1.547, 5.211, 18.989], [-3.514, 1.638, 19.878], [-1.127, 2.592, 20.389], [-5.91, 2.618, 20.309], [-3.5, 4.194, 20.54], [-7.373, 5.052, 20.969], [-4.964, 6.605, 21.28], [-2.074, 6.57, 21.338], [-7.374, 0.941, 21.881]]}, "structure_relaxed_in_r2scan": {"lattice_angstrom": [[0.0, 6.662, 0.0], [-7.693, 0.0, 0.0], [0.566, -1.861, 36.626]], "species": ["Te", "Te", "Te", "Rh", "Rh", "Rh", "Rh", "Si", "Si", "Si", "Si", "Si", "Rh", "Rh", "Rh", "Si", "Si", "Si", "Si", "Si", "Si", "Si", "Si", "Si", "Si", "Si", "Si", "Si", "Si", "Si", "Si", "Si", "Si", "Si", "Si", "Si", "Si", "Si", "Si", "Si", "Si", "Si", "Si", "Si", "Si", "Si", "Si", "Si", "Si", "Si", "Si", "Si", "Si", "Si", "Si", "Si", "Si", "Si", "Si", "Si", "Si", "Si", "Si", "Rh", "Rh", "Rh", "Si", "Si", "Si", "Rh", "Si", "Si", "Rh", "Rh", "Si", "Si", "Si", "Rh", "Rh", "Te", "Te", "Te", "Te", "Rh", "Rh", "Rh", "Rh", "Rh", "Rh", "Te", "Te", "Te", "Te", "Rh", "Rh", "Rh", "Rh", "Rh", "Rh", "Te"], "cartesian_positions_angstrom": [[-5.935, 6.063, -14.27], [-2.163, 6.039, -14.167], [-4.3, 2.495, -13.245], [-7.511, 3.216, -12.07], [-5.009, 4.839, -12.131], [-5.805, 0.855, -11.676], [-1.782, 5.606, -11.56], [-0.478, 1.02, -11.391], [-7.108, 5.392, -11.141], [-1.716, 3.278, -10.803], [-3.876, 6.461, -10.663], [-5.651, 2.97, -10.638], [-3.678, 4.089, -9.829], [-2.08, 1.154, -9.717], [-5.898, 5.942, -9.19], [-0.189, 0.2, -8.407], [-1.859, 3.422, -8.282], [-5.704, 3.426, -8.299], [-3.859, 0.17, -8.125], [-7.652, 4.6, -7.561], [-5.898, 1.226, -7.482], [-3.767, 4.591, -7.446], [-1.958, 1.303, -7.351], [-5.77, 1.11, -5.104], [0.0, 4.442, -5.104], [-1.923, 1.11, -5.104], [-3.846, 4.442, -5.104], [-3.846, 2.221, -4.318], [-5.77, 5.552, -4.318], [0.0, 2.221, -4.318], [-1.923, 5.552, -4.318], [-3.846, 2.221, -1.963], [-5.77, 5.552, -1.963], [0.0, 2.221, -1.963], [-1.923, 5.552, -1.963], [-1.923, 3.331, -1.178], [-3.846, 6.662, -1.178], [-5.77, 3.331, -1.178], [0.0, 6.662, -1.178], [-1.923, 3.331, 1.178], [-3.846, 6.662, 1.178], [-5.77, 3.331, 1.178], [0.0, 6.662, 1.178], [0.0, 4.442, 1.963], [-1.923, 1.11, 1.963], [-3.846, 4.442, 1.963], [-5.77, 1.11, 1.963], [0.0, 4.442, 4.318], [-1.923, 1.11, 4.318], [-3.846, 4.442, 4.318], [-5.77, 1.11, 4.318], [-5.77, 5.552, 5.104], [0.0, 2.221, 5.104], [-1.923, 5.552, 5.104], [-3.846, 2.221, 5.104], [-7.674, 2.248, 7.421], [-5.792, 5.556, 7.434], [-1.923, 5.635, 7.478], [-3.793, 2.274, 7.6], [-3.918, 6.659, 8.246], [-7.671, 0.052, 8.237], [-1.822, 3.421, 8.252], [-5.814, 3.351, 8.319], [-4.887, 1.592, 9.86], [-3.466, 5.639, 10.342], [-7.304, 3.016, 10.416], [-7.374, 0.599, 10.533], [-1.653, 4.2, 10.544], [-5.318, 4.309, 10.678], [-3.465, 3.205, 11.789], [-3.465, 0.832, 11.737], [-1.316, 2.121, 12.056], [-1.287, 6.398, 12.072], [-5.778, 6.388, 12.014], [-5.656, 2.106, 12.13], [-7.394, 4.6, 12.343], [-3.495, 5.284, 12.908], [-5.49, 3.984, 13.574], [-1.549, 3.943, 13.648], [-7.341, 2.515, 14.79], [-1.578, 6.012, 15.539], [-5.447, 6.032, 15.56], [-3.499, 2.607, 16.116], [-1.118, 3.662, 16.719], [-5.881, 3.656, 16.687], [-3.508, 5.155, 17.103], [-7.354, 6.114, 17.342], [-4.985, 0.983, 17.74], [-2.048, 0.974, 17.731], [-7.373, 1.981, 18.204], [-5.465, 5.108, 18.987], [-1.563, 5.128, 19.013], [-3.495, 1.597, 19.823], [-1.14, 2.569, 20.367], [-5.881, 2.611, 20.26], [-3.496, 4.14, 20.569], [-7.382, 5.096, 20.974], [-4.987, 6.606, 21.2], [-2.085, 6.555, 21.358], [-7.375, 0.96, 21.868]]}}], "notes_on_the_results": {"notes": ["at hole barriers under 0.25 eV the Fermi level is inside r²SCAN's own valence band, whose holes may hold the barrier up", "in all of its cells the two crystals have mixed, so the interface isn't abrupt: the barrier there is that of the mixed layer found, and not of the contact's own crystal and face, and the interface energy includes the heat of that reaction, as far as this thin cell and short search let it go", "the search could add or remove atoms at the chemical potentials given, as if from a reservoir, and the interface energy includes what that gained; had the two crystals been their only source, with pure elements left over, the same cells would give −0.81 J/m², or less if those elements reacted in turn"]}, "run_times": ["structure search with the learned potential PET-MAD, 5 runs (100 to 208 atoms): 551 to 1,021 s each on 16 vCPUs (AMD EPYC, Intel Xeon).", "r²SCAN relaxation in our DFT code, 2 runs (100 to 104 atoms): 64 to 82 s each on 16 vCPUs (AMD EPYC).", "r²SCAN single point in our DFT code (104 atoms): 444 s on 16 vCPUs (Intel Xeon).", "r²SCAN single point in our DFT code (100 atoms): 269 s on 16 vCPUs (Intel Xeon)."]}